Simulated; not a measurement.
{"material": "AlN with Ga on 8.33% of the cation sites and Y on 8.33% of the cation sites, stress-free", "wanted": "its permittivity, stiffness and piezoelectric constants", "series": ["AlN with 4 X on cation sites and 4 Y on cation sites, in a cell of 48 formula units, stress-free: the element X changes", "AlN with n Ga on cation sites and n Y on cation sites, in a cell of 48 formula units, stress-free: the number n changes", "AlN with 4 Ga on cation sites and 4 X on cation sites, in a cell of 48 formula units, stress-free: the element X changes"], "method": "Plane-wave PAW DFT in our DFT code, at 0 K, in a neutral periodic cell of 48 formula units, Al40Ga4Y4N48, with a smooth cutoff centred at 570 eV (510 in HSE06). Structures were searched with the learned potential PET-MAD, and relaxed on the forces of r²SCAN+rVV10. The cations are in one fixed quasi-random arrangement. The cell's a and c are relaxed, and it keeps its hexagonal shape. Values in r²SCAN, PBEsol, LDA and HSE06 are each relaxed again in that functional, on its own lattice. Gaps are between the last filled and the first empty level on four k-points that include Γ, after a search for lower electronic states. Optical permittivities and Born charges are by perturbation theory, on k-points that our DFT code refines. The ions' harmonic response, the stiffness and the Berry phases are by finite differences on the k-point (¼, ¼, ¼), and in HSE06 on those four points.", "definitions": "Permittivities are relative and at fixed strain, stiffnesses are at fixed field, and piezoelectric constants are the proper ones. All are those of one domain, with no part from moving walls, hopping defects or a change of phase. Axis 3 is c, from a cation to the anion that it bonds along c, and the tensors are averaged about it. d33f = e33/C33 and e31f = e31 − e33·C13/C33 are a clamped film's, kt² = e33²/(e33² + ε₀·ε33·C33), and the sound speed is the longitudinal one at open circuit. The effective polar frequency is that at which one vibration with all the Born charges' strength would give the ions' part of the permittivity. The shifts are means along axis 3, for a field or a strain along it, and linearity is tested only there. Coordinations are Hoppe's effective ones.", "known_errors": ["Mean errors of r²SCAN+rVV10 against measurements at room temperature, with marks that were set beforehand: undoped wurtzites' stiffness, 5% on 15 values (mark 10%); undoped wurtzites' piezoelectric constants, 17% on 6 values (mark 20%); undoped wurtzites' static permittivity, 8% on 5 values (mark 15%); AlScN's stiffness, 5% on 14 values (mark 10%) and 8% on 6 changes with doping (mark 50%); AlScN's piezoelectric constants e, 10% on 11 values (mark 20%) and 22% on 2 changes with doping (mark 50%); AlScN's piezoelectric constants d, 13% on 7 values (mark 30%); d33 in wurtzite alloys other than AlScN, 57% on 4 values (mark 30%), which misses; their gain in d33, 37% on 6 changes with doping (mark 50%); AlN alloys' coupling, 36% on 7 values (mark 30%) and 65% on 2 changes with doping (mark 50%), which misses; AlN alloys' sound speed, 6% on 5 values (mark 7%) and 20% on 3 changes with doping (mark 50%); AlN alloys' static permittivity, 19% on 8 values (mark 20%); wurtzites' optical permittivity, 12% on 11 values (mark 10%) and 37% on 5 changes with doping (mark 50%), which misses.", "For AlN and its alloys alone, the sizes were off by these amounts: static permittivity −35 to +15% (9 values); constants e −13 to +24% (14 values); constants d −22 to +28% (9 values); coupling −4 to +94% (7 values); stiffness −16 to +14% (19 values); optical permittivity −6 to −3% (3 values).", "Most alloys' measured values are films' or resonators', and laboratories differ by up to about half, so that error may not all be the method's. Strained films, GaN's piezoelectric constants and hosts other than AlN, GaN and ZnO weren't checked against measurements.", "Against denser k-meshes, in three alloys, the semilocal permittivities, stiffnesses and e33 moved by 0.2% at most, and the shears' e by under 2%.", "In 8 polar cells VASP, along our DFT code's patterns of shifts, differed on average by 12.6% in the ions' part of ε33, 1.2% in e33 and 0.3% in C33.", "In 12 nitride alloys, the standard deviation between two or three quasi-random arrangements was 0 to 8% in e33, 1 to 12% in d33f and 0 to 5% in ε33."], "phases": {"wurtzite": {"static_permittivity_33": {"r²SCAN+rVV10": 10.16, "r²SCAN": 10.2, "PBEsol": 10.86, "LDA": 10.57, "HSE06": 10.12}, "static_permittivity_11": {"r²SCAN+rVV10": 8.66, "r²SCAN": 8.68, "PBEsol": 9.18, "LDA": 8.97, "HSE06": 8.55}, "optical_permittivity_33": {"r²SCAN+rVV10": 4.71, "r²SCAN": 4.69, "PBEsol": 5.14, "LDA": 5.04, "HSE06": 4.58}, "optical_permittivity_11": {"r²SCAN+rVV10": 4.58, "r²SCAN": 4.56, "PBEsol": 4.98, "LDA": 4.89, "HSE06": 4.45}, "e33_C_per_m2": {"r²SCAN+rVV10": 1.56, "r²SCAN": 1.51, "PBEsol": 1.63, "LDA": 1.7, "HSE06": 1.59}, "e31_C_per_m2": {"r²SCAN+rVV10": -0.6, "r²SCAN": -0.58, "PBEsol": -0.63, "LDA": -0.66, "HSE06": -0.61}, "e15_C_per_m2": {"r²SCAN+rVV10": -0.38, "r²SCAN": -0.36, "PBEsol": -0.39, "LDA": -0.41, "HSE06": -0.37}, "d33_pm_per_V": {"r²SCAN+rVV10": 6.5, "r²SCAN": 6.3, "PBEsol": 7.6, "LDA": 7.6, "HSE06": 6.7}, "d31_pm_per_V": {"r²SCAN+rVV10": -2.7, "r²SCAN": -2.6, "PBEsol": -3.2, "LDA": -3.2, "HSE06": -2.8}, "d15_pm_per_V": {"r²SCAN+rVV10": -3.7, "r²SCAN": -3.5, "PBEsol": -4.2, "LDA": -4.3, "HSE06": -3.6}, "d33f_pm_per_V": {"r²SCAN+rVV10": 4.67, "r²SCAN": 4.53, "PBEsol": 5.29, "LDA": 5.25, "HSE06": 4.78}, "e31f_C_per_m2": {"r²SCAN+rVV10": -1.14, "r²SCAN": -1.08, "PBEsol": -1.22, "LDA": -1.28, "HSE06": -1.15}, "thickness_coupling_kt2_percent": {"r²SCAN+rVV10": 7.5, "r²SCAN": 7.0, "PBEsol": 8.2, "LDA": 8.7, "HSE06": 7.8}, "C33_GPa": {"r²SCAN+rVV10": 335, "r²SCAN": 334, "PBEsol": 309, "LDA": 324, "HSE06": 331}, "C11_GPa": {"r²SCAN+rVV10": 352, "r²SCAN": 351, "PBEsol": 329, "LDA": 344, "HSE06": 353}, "C12_GPa": {"r²SCAN+rVV10": 140, "r²SCAN": 137, "PBEsol": 135, "LDA": 143, "HSE06": 140}, "C13_GPa": {"r²SCAN+rVV10": 114, "r²SCAN": 111, "PBEsol": 112, "LDA": 119, "HSE06": 115}, "C44_GPa": {"r²SCAN+rVV10": 102, "r²SCAN": 103, "PBEsol": 94, "LDA": 97, "HSE06": 103}, "sound_speed_along_c_km_per_s": {"r²SCAN+rVV10": 9.81, "r²SCAN": 9.8, "PBEsol": 9.49, "LDA": 9.62, "HSE06": 9.78}, "gap_eV": {"r²SCAN+rVV10": 3.88, "r²SCAN": 3.9, "PBEsol": 3.24, "LDA": 3.46, "HSE06": 4.7}, "lattice_constants_A": {"r²SCAN+rVV10": [3.168, 5.052], "r²SCAN": [3.172, 5.06], "PBEsol": [3.175, 5.058], "LDA": [3.15, 5.017], "HSE06": [3.17, 5.047]}, "what_explains_them_in_r²SCAN+rVV10": {"c_over_a": 1.595, "mean_u": 0.3829, "least_and_most_buckling_of_a_column_A": [0.4, 0.66], "volume_per_cation_site_A3": 21.95, "density_g_per_cm3": 3.76, "by_element": {"Al": {"coordination": 4.0, "bond_A": 1.899, "bader_charge_e": 2.5, "born_charge_11_33_e": [2.56, 2.7], "shift_against_N_pm_per_MV_per_cm": 0.22, "shift_against_N_pm_per_percent_of_strain": 0.86}, "Ga": {"coordination": 4.0, "bond_A": 1.962, "bader_charge_e": 1.64, "born_charge_11_33_e": [2.59, 2.72], "shift_against_N_pm_per_MV_per_cm": 0.26, "shift_against_N_pm_per_percent_of_strain": 1.1}, "Y": {"coordination": 4.0, "bond_A": 2.179, "bader_charge_e": 1.95, "born_charge_11_33_e": [3.19, 3.29], "shift_against_N_pm_per_MV_per_cm": 0.35, "shift_against_N_pm_per_percent_of_strain": 2.44}, "N": {"coordination": 3.8, "bond_A": 1.911, "bader_charge_e": -2.38, "born_charge_11_33_e": [-2.62, -2.75]}}, "largest_shear_stress_that_the_held_shape_leaves_GPa": 0.3, "effective_polar_frequency_11_33_per_cm": [625, 569], "ions'_part_of_the_permittivity_33": {"linear": 5.45, "between fields of ±1 MV/cm": 5.45}, "with_the_ions_clamped": {"e33_C_per_m2": -0.51, "C33_GPa": 437}, "ions'_part_of_e33_C_per_m2": {"linear": 2.07, "between strains of ±0.5%": 2.07}}}}, "changes": {"from": "AlN, stress-free", "the wurtzite phase's static permittivity along c": {"r²SCAN+rVV10": 1.01, "r²SCAN": 1.03, "PBEsol": 1.07, "LDA": 1.04, "HSE06": 0.97, "methods_agree_on_the_sign": "yes"}, "the wurtzite phase's e33, in C/m²": {"r²SCAN+rVV10": 0.05, "r²SCAN": 0.05, "PBEsol": 0.04, "LDA": 0.06, "HSE06": 0.06, "methods_agree_on_the_sign": "yes"}, "the wurtzite phase's d33 with its plane clamped, in pm/V": {"r²SCAN+rVV10": 0.75, "r²SCAN": 0.72, "PBEsol": 0.81, "LDA": 0.82, "HSE06": 0.76, "methods_agree_on_the_sign": "yes"}, "the wurtzite phase's thickness coupling kt², in %": {"r²SCAN+rVV10": 0.7, "r²SCAN": 0.6, "PBEsol": 0.6, "LDA": 0.8, "HSE06": 0.7, "methods_agree_on_the_sign": "yes"}, "the wurtzite phase's C33, in GPa": {"r²SCAN+rVV10": -49, "r²SCAN": -50, "PBEsol": -45, "LDA": -47, "HSE06": -50, "methods_agree_on_the_sign": "yes"}}, "r²SCAN+rVV10_structure_of_the_wurtzite_phase": {"cell_A": [[9.504, 0.0, 0.0], [0.0, 10.974, 0.0], [0.0, 0.0, 10.104]], "fractional_positions": {"Al": "0.0002 0.0012 0.9998; 0.1643 0.2466 0.9994; 0.9983 0.1609 0.2495; 0.1654 0.4084 0.2437; 0.9964 0.9999 0.5002; 0.1588 0.2463 0.4979; 0.0005 0.1653 0.7496; 0.1634 0.4133 0.7571; 0.0068 0.5051 0.9954; 0.1588 0.7574 0.9969; 0.0039 0.6774 0.2479; 0.1632 0.9260 0.2490; 0.9973 0.5003 0.5072; 0.1644 0.7579 0.5034; 0.0004 0.6685 0.7506; 0.1651 0.9205 0.7500; 0.3315 0.0023 0.9998; 0.5006 0.2449 0.0009; 0.3305 0.1684 0.2481; 0.5053 0.3996 0.2443; 0.5072 0.2439 0.4969; 0.3319 0.1673 0.7494; 0.3334 0.4886 0.9994; 0.5006 0.7576 0.9914; 0.4971 0.9276 0.2499; 0.4993 0.7579 0.5134; 0.4996 0.9223 0.7503; 0.8341 0.2447 0.9948; 0.6690 0.1590 0.2504; 0.6704 0.9985 0.4997; 0.8331 0.2478 0.5078; 0.6669 0.1644 0.7491; 0.8366 0.4153 0.7528; 0.6647 0.4982 0.9917; 0.8374 0.7528 0.9950; 0.8386 0.9197 0.2487; 0.6710 0.4969 0.5148; 0.8350 0.7504 0.5089; 0.6680 0.6689 0.7509; 0.8342 0.9184 0.7500", "Ga": "0.3320 0.0029 0.4994; 0.5011 0.4106 0.7564; 0.3299 0.6691 0.7602; 0.6671 0.0000 0.0014", "Y": "0.3252 0.6664 0.2310; 0.3347 0.4944 0.4971; 0.8422 0.4134 0.2473; 0.6644 0.6729 0.2514", "N": "0.9997 0.0028 0.1887; 0.1601 0.2443 0.1882; 0.9946 0.1635 0.4407; 0.1399 0.4053 0.4299; 0.9991 0.0009 0.6890; 0.1655 0.2500 0.6888; 0.0011 0.1647 0.9370; 0.1647 0.4114 0.9428; 0.0288 0.5187 0.1801; 0.1464 0.7722 0.1806; 0.0000 0.6672 0.4421; 0.1602 0.9207 0.4389; 0.0031 0.5015 0.6964; 0.1620 0.7552 0.6930; 0.0006 0.6688 0.9356; 0.1664 0.9210 0.9377; 0.3298 0.0057 0.1908; 0.5031 0.2363 0.1894; 0.3320 0.1744 0.4379; 0.5286 0.4034 0.4322; 0.3317 0.0019 0.6934; 0.5001 0.2436 0.6864; 0.3322 0.1676 0.9395; 0.5006 0.4099 0.9456; 0.3372 0.4676 0.1897; 0.4976 0.7782 0.1720; 0.3339 0.6886 0.4513; 0.5050 0.9190 0.4406; 0.3287 0.4977 0.7138; 0.5008 0.7552 0.7018; 0.3296 0.6647 0.9598; 0.4951 0.9220 0.9356; 0.6690 0.9972 0.1960; 0.8331 0.2268 0.1806; 0.6723 0.1622 0.4412; 0.8338 0.4161 0.4676; 0.6681 0.9994 0.6893; 0.8337 0.2480 0.6962; 0.6658 0.1687 0.9361; 0.8382 0.4160 0.9460; 0.6495 0.4903 0.1736; 0.8508 0.7616 0.1807; 0.6645 0.6661 0.4726; 0.8338 0.9131 0.4406; 0.6693 0.5001 0.7028; 0.8357 0.7521 0.6959; 0.6676 0.6687 0.9423; 0.8374 0.9176 0.9374"}}, "run_times": ["one phase's search with PET-MAD, and its r²SCAN+rVV10 relaxations in our DFT code, 2 runs (96 atoms): 80 to 158 s each on 8 vCPUs (AMD EPYC).", "r²SCAN+rVV10 relaxations and responses to fields and strains, for 1 phase, in our DFT code (96 atoms): 603 s on 16 vCPUs (AMD EPYC).", "the phases relaxed again in r²SCAN, in our DFT code, with steps from PET-MAD (96 atoms): 29 s on 8 vCPUs (AMD EPYC).", "r²SCAN relaxations and responses to fields and strains, for 1 phase, in our DFT code (96 atoms): 838 s on 16 vCPUs (Intel Xeon).", "the phases relaxed again in PBEsol, in our DFT code, with steps from PET-MAD (96 atoms): 78 s on 8 vCPUs (Intel Xeon).", "PBEsol relaxations and responses to fields and strains, for 1 phase, in our DFT code (96 atoms): 607 s on 16 vCPUs (AMD EPYC).", "the phases relaxed again in LDA, in our DFT code, with steps from PET-MAD (96 atoms): 84 s on 8 vCPUs (Intel Xeon).", "LDA relaxations and responses to fields and strains, for 1 phase, in our DFT code (96 atoms): 309 s on 16 vCPUs (AMD EPYC).", "HSE06 relaxations and responses to fields and strains, for 1 phase, in our DFT code (96 atoms): 3,487 s on 16 vCPUs (AMD EPYC)."]}